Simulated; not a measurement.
{"formula": "ZrAu9", "space_group": "C2/m", "property": "orbital make-up of the electronic states", "method": {"name": "r²SCAN, with Löwdin's projections of the states", "program": "our DFT code", "known_error": "In our tests on 61 crystals, our DFT code and VASP agreed within 0.05 eV on a centre and 1 point on a share nine times in ten, but another choice of orbitals often changes a share by 10 to 60% of itself, and typically moves a centre by 0.1 eV, or by 0.3 for an early metal's d and 0.7 for a metal's p."}, "notes": ["Our DFT code projects the states on free atoms' orbitals, made orthogonal by Löwdin's method, and our own script averages over energy, so counts and shares are approximate.", "A shell's centre is the mean energy of the middle 80% of its filled states, over all its element's atoms, and its marks are the means around their 10% and 90% points. Its count includes its share of the bonds, so a formally empty shell has one too.", "Energies are from the Fermi level, and states are counted down to −12 eV, or −17 for Zr 4d. A shell may have gaps between its marks, so its centre is a mean and needn't be a level. Weight in a distant band can pull a mark far out, and the centre too.", "Densities of states are of both spins, and are converged to about 5%, except beside narrow peaks and in dips. Those at the Fermi level are averaged over about 0.1 eV, so beside a steep edge they take in its tail.", "These states are calculated without spin–orbit coupling, which would split Au 5d."], "caution": "Some of these results are doubtful; see the notes after them.", "values": {"filled_shells": {"Zr 4d": {"electrons_per_atom": 3.1, "centre_eV": -3.23, "lower_mark_eV": -6.8, "upper_mark_eV": -0.3}, "Au 5d": {"electrons_per_atom": 9.7, "centre_eV": -4.55, "lower_mark_eV": -6.5, "upper_mark_eV": -2.5}}, "states_at_the_fermi_level_per_eV_per_atom": 0.35, "mean_states_per_eV_per_atom_in_ranges_from_the_fermi_level": {"−1.5 to 0 eV": 0.35, "−0.3 to 0 eV": 0.35, "0 to 0.3 eV": 0.32, "0 to 1.5 eV": 0.37}, "shares_at_the_fermi_level_percent": {"Zr 4d": 31, "Au 5d": 23, "the rest": 46}, "states_at_the_fermi_level_per_eV_per_atom_of_its_element": {"Zr 4d": 1.07, "Au 5d": 0.091}}, "structure": {"cell": {"a": 9.242, "b": 4.128, "c": 9.364, "beta": 91.85}, "sites": [["Zr", "2a", 0, 0, 0], ["Au", "2d", 0, 0.5, 0.5], ["Au", "4i", 0.0999, 0, 0.2998], ["Au", "4i", 0.2022, 0, 0.599], ["Au", "4i", 0.298, 0, 0.9022], ["Au", "4i", 0.4065, 0, 0.2002]], "relaxed_in": "r²SCAN", "starting_structure": "a calculated one, made by putting other elements into a structure from the Materials Project or the Crystallography Open Database and relaxing it with the learned potential PET-OMat"}, "ground_state": {"method": "r²SCAN", "program": "our DFT code", "energy_above_hull_meV_per_atom": 23, "magnetic_order": "none"}, "notes_on_the_results": {"notes": ["Within 1.5 eV of the Fermi level the density of states, per eV and atom and averaged over about 0.1 eV, is highest (0.53) at the upper end of that range. Within 1.5 eV of the Fermi level it is lowest (0.26) at +0.50 eV.", "The rest of the states lies in shells that aren't named, such as most elements' outer s, or in no orbital, as between the atoms. At the Fermi level it is so large that the named shells are a poor description. Most metals' empty p shells aren't projected on, so their neighbours' counts and shares take in part of that weight."]}, "run_times": {"this_property": ["Our DFT code, r²SCAN single point with density of states (10 atoms, 400 k-points, 2,023-point k-mesh for the density of states): 47 s on 16 vCPUs (AMD EPYC)."]}}